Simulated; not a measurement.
{"formula": "SbBO3", "space_group": "C2/c", "property": "effective masses", "method": {"name": "r²SCAN+rVV10 without spin–orbit coupling or phonons, as the bare bands' conductivity masses, averaged over each edge's carriers at 300 K", "program": "The DFT code and BoltzTraP2 26.3.1", "known_error": "We have no test on bands as narrow as its holes', whose masses depend strongly on the functional, and whose real carriers often hop as small polarons, while in our tests the electrons' masses of 12 semiconductors were 8% off HSE06's."}, "notes": ["A carrier's mass is the harmonic mean over directions.", "The distance to the next band is the least at one k-point, among the states within 0.1 eV of the edge.", "Coordinates of k are in the reciprocal axes of the conventional cell.", "The remaining notes are on the crystal's structure and ground state.", "The gap in r²SCAN+rVV10 is typically 20 to 30% too narrow, by our tests."], "caution": "The crystal's structure or ground state is in some doubt; see the notes after the results.", "values": {"electron_mass_mₑ": 2.0, "electron_masses_by_direction_mₑ": {"along b": 1.4, "at 9° from c": 1.4, "at 9° from the normal to the bc plane": 8.7}, "electron_density_of_states_mass_mₑ": 5.8, "effective_density_of_conduction_states_at_300_K_per_cm3": 3.5e+20, "conduction_bottom_at": "near k = (0.31, 0.53, 0.17)", "distance_to_the_next_conduction_band_eV": 0.1, "hole_mass_mₑ": 4.6, "hole_masses_by_direction_mₑ": {"along c": 3.1, "along b": 4.7, "normal to the bc plane": 8.6}, "hole_density_of_states_mass_mₑ": 13, "effective_density_of_valence_states_at_300_K_per_cm3": 1.2e+21, "valence_top_at": "near k = (0.22, 0.51, 0.38)", "distance_to_the_next_valence_band_eV": 0.0}, "structure": {"cell": {"a": 6.974, "b": 6.915, "c": 11.436, "beta": 98.56}, "sites": [["Sb", "8f", 0.1694, 0.1657, 0.1393], ["B", "8f", 0.1045, 0.2531, 0.6249], ["O", "8f", 0.0917, 0.2433, 0.9213], ["O", "8f", 0.1767, 0.3977, 0.6993], ["O", "8f", 0.2806, 0.3959, 0.4039]], "relaxed_in": "r²SCAN+rVV10", "starting_structure": "a calculated one from the Materials Project"}, "ground_state": {"method": "r²SCAN+rVV10", "program": "dft", "energy_above_hull_meV_per_atom": 89, "magnetic_order": "none"}, "notes_on_the_results": {"notes": ["The remaining notes are on the crystal's structure and ground state.", "The crystal's relaxation moved far from the starting structure.", "The crystal's strongest bonds, judged by their lengths, formed layers before its relaxation, and now form a three-dimensional network.", "Another structure of this formula, one built by analogy with a form of BiBO₃, in space group P2_1/c, lies 55 meV per atom below the crystal."]}, "run_times": {"this_property": ["r²SCAN+rVV10 single point with band energies, 6 runs (20 atoms, 36 k-points): from 5 s (bands at 55 k-points) to 23 s (bands at 320 k-points) on 16 vCPUs, summing to 95 s.", "r²SCAN+rVV10 single point with band energies (20 atoms, 36 k-points, bands at 2 k-points): 9 s on 4 vCPUs (AMD EPYC).", "BoltzTraP2, band interpolation and Boltzmann transport (20 atoms, 6 bands, 581 irreducible k-points): 28 s on 4 vCPUs (AMD EPYC).", "Together these used 28 vCPU-minutes."]}}